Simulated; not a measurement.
{"material": "amorphous Hf₅₈Y₂₀Nb₁₆Zr₆ oxide", "nominal_atomic_percent": {"Hf": 19.46, "Nb": 5.37, "O": 66.44, "Y": 6.71, "Zr": 2.01}, "how_its_cells_were_made": "The learned potential PET-MAD-S 1.6 cooled 6 melts of about 99 atoms (starting temperature 3800 to 4500 K) at 84 to 99 K/ps, with its pressure corrected to DFT's, to 45% of their starting temperature, and then to 300 K in a few ps. VASP, in r²SCAN+rVV10 without spin, then relaxed each glass's atoms and volume at 0 K. Springs kept the hot anions from pairing. So fast a quench leaves more disorder than a real glass has, and the composition may really crystallise or unmix.", "cell": "Number 2 of 6. One cell's values scatter about the glass's.", "atoms_in_the_cell": {"Hf": 19, "Nb": 6, "O": 66, "Y": 6, "Zr": 2}, "structure": {"method": "A learned potential's quench, last relaxed in r²SCAN+rVV10 by our DFT code.", "cubic_cell_side_angstrom": 10.652, "positions_angstrom": {"Hf": [[9.5, 9.91, 2.4], [1.45, 9.64, 0.22], [10.36, 6.43, 2.02], [1.03, 7.24, 4.84], [6.54, 0.15, 4.71], [3.2, 1.62, 5.84], [6.27, 5.28, 9.15], [1.19, 4.02, 4.67], [2.45, 9.39, 7.75], [4.75, 0.91, 9.19], [9.55, 4.48, 10.28], [10.09, 2.33, 1.76], [8.55, 8.18, 10.46], [10.02, 9.07, 7.81], [6.64, 2.81, 6.49], [6.13, 5.89, 5.81], [8.52, 7.83, 4.6], [8.3, 4.28, 3.88], [3.07, 6.55, 1.9]], "Nb": [[3.95, 8.6, 5.06], [6.43, 6.76, 2.07], [6.75, 8.74, 7.69], [6.99, 2.02, 1.41], [1.85, 0.94, 2.88], [3.66, 3.82, 10.65]], "O": [[6.14, 4.16, 4.51], [3.63, 1.62, 2.89], [6.47, 1.68, 8.13], [3.12, 4.32, 1.79], [8.21, 9.94, 7.27], [2.49, 9.99, 2.03], [0.58, 0.58, 1.24], [6.04, 9.18, 5.89], [5.07, 9.74, 8.2], [8.25, 2.58, 2.79], [0.79, 5.54, 5.92], [8.02, 4.48, 5.97], [3.22, 7.64, 8.47], [2.53, 7.93, 0.39], [5.33, 3.68, 9.78], [6.11, 0.9, 0.11], [3.2, 3.52, 4.8], [3.34, 2.0, 10.44], [0.65, 10.24, 6.86], [6.39, 0.77, 2.8], [10.04, 7.78, 6.09], [1.36, 2.62, 6.32], [6.76, 6.99, 4.02], [6.63, 6.66, 0.04], [1.25, 5.98, 0.81], [10.31, 0.73, 3.46], [3.54, 10.18, 6.17], [4.48, 6.9, 5.62], [1.81, 0.64, 4.71], [4.91, 8.02, 1.62], [1.38, 5.78, 3.35], [8.24, 9.76, 4.1], [7.62, 7.14, 6.34], [4.78, 5.77, 2.79], [2.21, 8.18, 6.09], [1.67, 0.03, 9.19], [7.31, 5.15, 2.21], [7.86, 1.55, 5.49], [0.12, 5.3, 8.88], [0.86, 8.15, 8.84], [9.8, 1.86, 7.98], [9.27, 6.35, 0.32], [3.93, 5.93, 10.54], [10.41, 8.22, 3.51], [2.43, 4.26, 9.29], [8.11, 4.75, 8.82], [8.69, 7.56, 8.53], [8.62, 0.59, 1.16], [4.83, 9.76, 3.86], [6.93, 9.15, 9.66], [9.83, 4.41, 1.84], [5.71, 4.52, 7.26], [3.88, 10.09, 10.38], [3.42, 1.62, 7.8], [2.82, 7.83, 3.65], [9.33, 6.06, 3.91], [0.12, 2.85, 10.54], [5.88, 7.03, 8.13], [10.42, 8.58, 1.02], [5.49, 3.11, 1.61], [7.97, 8.16, 1.94], [5.26, 1.7, 5.47], [10.0, 3.34, 4.62], [9.56, 9.83, 9.63], [1.17, 2.77, 2.79], [8.17, 2.89, 0.12]], "Y": [[1.29, 2.24, 8.71], [9.45, 5.77, 7.18], [8.33, 0.98, 9.3], [4.66, 10.39, 1.77], [4.75, 8.08, 9.99], [10.17, 1.32, 5.79]], "Zr": [[1.91, 6.39, 9.52], [4.5, 3.72, 3.25]]}}, "density": {"method": "The volume that VASP's r²SCAN+rVV10 gave after the learned potential's quench.", "known_error": "It was 4% from the measured density (root mean square) in 45 oxide glasses and dense films.", "g_per_cm3": 7.86}, "thermal_conductivity": {"method": "Calculated by the harmonic theory of Allen and Feldman, in r²SCAN+rVV10 without spin, by our plane-wave PAW DFT code. That relaxed the cell's atoms again at its volume, to 0.003 eV/Å, and found its force constants by perturbation theory, at 500 eV and Γ. They were interpolated to 4×4×4 wavevectors, with the long-ranged forces of the Born charges. A mode's diffusivity sums its couplings to the others by the heat flux, and we gave that sum's delta function a Gaussian's standard deviation of 1.1 meV, which is four spacings of the lower half of the modes. The modes have Bose–Einstein statistics, and the structure is frozen at every temperature. Anharmonicity, the long free paths of sound waves, any electrons' heat and a film's interfaces are left out.", "known_error": "It usually reads low, and it failed its check on films. For about 55 bulk oxide glasses at room temperature, it gave a median 0.8 of the measured value, and 0.65 to 1.1 for eight in ten. About a quarter of those were measured as diffusivities, which we multiplied by our own heat capacities. For 19 oxide and nitride films the median was 0.8 too, but that range was 0.5 to 1.6, and it predicted the changes between one laboratory's films no better than assuming none. In–Zn and In–Ga–Zn oxides read 0.45 to 0.75, and no oxide of Hf or Zr could be checked. Other temperatures are nearly unchecked, and the cold values can be much lower still, as Si₃N₄'s was at 100 K.", "cautions": ["Some of these results are doubtful; see the notes after them."], "at_300_k_w_per_m_k": 0.893, "along_x_y_and_z_at_300_k_w_per_m_k": [0.917, 0.828, 0.934], "by_temperature_w_per_m_k": {"100 K": 0.426, "150 K": 0.6, "200 K": 0.732, "250 K": 0.826, "300 K": 0.893, "400 K": 0.975, "500 K": 1.02, "600 K": 1.05}, "notes_on_the_results": {"cautions": ["In this cell, some interpolated modes away from Γ are imaginary, and are left out."]}}, "dielectric_response": {"method": "Perturbation theory in r²SCAN+rVV10 by our DFT code, on a shifted 2×2×2 mesh, with the ions' part from the harmonic modes at Γ. One soft mode can dominate that part in a cell.", "known_error": "These weren't themselves checked against measurements. In 356 oxide cells both constants were a median 2% above those of a method in VASP, whose static constant erred by about 25% against measured oxides. That one was 1.6 to 1.8 times too high for five of nine films with much La or Zr, and only 0.4 to 0.6 of the four highest measured constants, those of Nb₂O₅, SrTa₂O₆, LaLuO₃ and a bismuth borate.", "electronic_dielectric_constant": 4.62, "static_dielectric_constant": 30.2, "mean_born_charges_e": {"Hf": 5.09, "Nb": 5.9, "O": -2.52, "Y": 3.97, "Zr": 5.23}}, "run_times": ["r²SCAN+rVV10 relaxation, perturbation theory with a field and Allen–Feldman sums in our DFT code (99 atoms): 785 s on 16 vCPUs (AMD EPYC)."]}